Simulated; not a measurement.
{"formula": "BaPdCl4", "space_group": "Pbcn", "property": "band gap under pressure", "method": {"name": "r²SCAN+rVV10, from cells of slightly less and more volume with the shape and atoms relaxed, at 0 K", "program": "dft", "known_error": "In our tests of r²SCAN on nine mostly stiff crystals without moments, the gap's dE/d ln V was on average 1.0 eV from the measured one and its dE/dP 7 meV per GPa, though a soft crystal's error per GPa can be many times that."}, "notes": ["The remaining notes are on the crystal's structure and ground state.", "In our tests on compounds of Rh, Ir, Pd, Pt or Au with oxygen or a halogen, the gap in r²SCAN+rVV10 was typically 30 to 50% narrower than HSE06's, which may itself be too wide."], "structure": {"cell": {"a": 6.849, "b": 12.544, "c": 7.408}, "sites": [["Ba", "4c", 0, 0.352, 0.25], ["Pd", "4a", 0, 0, 0], ["Cl", "8d", 0.1094, 0.1734, 0.5318], ["Cl", "8d", 0.2057, 0.4361, 0.6085]], "relaxed_in": "r²SCAN+rVV10", "starting_structure": "a measured one from the Crystallography Open Database"}, "values": {"gap_slope_with_pressure_meV_per_GPa": -48.1, "gap_slope_with_log_volume_eV": 1.4, "least_direct_gap_slope_with_log_volume_eV": 1.4, "hydrostatic_bulk_modulus_GPa": 29.1}, "ground_state": {"method": "r²SCAN+rVV10", "program": "dft", "energy_above_hull_meV_per_atom": 16, "band_gap_eV": 1.48, "magnetic_order": "none"}, "notes_on_the_results": {"notes": ["With 2% less and more volume (steps of 0.02 in ln V), and the shape and atoms relaxed, the pressure changes by +0.62 and −0.55 GPa, which is a bulk modulus of 29.1 GPa. Each 1% of volume changes a by 0.31%, b by 0.24% and c by 0.45%.", "The r²SCAN+rVV10 gap changes by −28 meV when squeezed and by +28 meV when stretched, so dE/d ln V is 1.40 eV and dE/dP is −48.1 meV per GPa.", "The gap stays direct, so the least direct gap has nearly the same slope."]}, "run_times": {"this_property": ["r²SCAN+rVV10 relaxation in a fixed cell, 6 runs (24 atoms, 72 k-points): from 19 s (1 step) to 30 s (4 steps) on 16 vCPUs (AMD EPYC), summing to 2.5 min.", "r²SCAN+rVV10 single point with band energies, 3 runs (24 atoms, 18 k-points, bands at 33 k-points): 15 to 16 s each on 16 vCPUs (AMD EPYC), summing to 47 s.", "Together these used 52 vCPU-minutes."]}}